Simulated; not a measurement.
{"formula": "NbAu", "space_group": "P4/mmm", "property": "electric field gradients and quadrupole couplings", "method": {"name": "r²SCAN", "program": "dft", "known_error": "These runs use's own PAW data, which differ from the ground state's."}, "notes": ["The gradients are for atoms at rest. Vzz is the tensor's principal value of largest size. A coupling is the size of eQVzz/h, for the isotope's tabulated quadrupole moment Q (Stone, IAEA, INDC(NDS)-0833, 2021).", "Spin–orbit coupling is left out, which can move the gradients at and beside Au. In our tests it moved some heavy elements' by next to nothing, and Bi's in Bi₂Se₃ by over half."], "caution": "Some of these results are doubtful; see the notes after them.", "structure": {"cell": {"a": 2.882, "c": 4.187}, "sites": [["Nb", "1a", 0, 0, 0], ["Au", "1d", 0.5, 0.5, 0.5]], "relaxed_in": "r²SCAN", "starting_structure": "a calculated one from the Alexandria database"}, "values": {"sites": {"Nb": {"Vzz_1e21_V_per_m2": 5.0, "asymmetry": 0.0, "isotope": "93Nb", "quadrupole_coupling_size_MHz": 38.7, "highest_NQR_line_MHz": 6.45}, "Au": {"Vzz_1e21_V_per_m2": -17.4, "asymmetry": 0.0, "Vzz_axis": "along c", "isotope": "197Au", "quadrupole_coupling_size_MHz": 230, "highest_NQR_line_MHz": 115}}}, "ground_state": {"method": "r²SCAN", "program": "dft", "energy_above_hull_meV_per_atom": 50, "magnetic_order": "none"}, "notes_on_the_results": {"notes": ["By Löwdin's projections in the DFT code, Au's d orbitals hold 9.53 electrons, and dxy + dx²−y² − (dxz + dyz)/2 − dz² is +0.06, with z along the axis of Vzz. These counts move charge from anions to cations, so they compare only between sites with like neighbours, and to about 0.03 electron. A positive imbalance makes Vzz more positive, but uneven p orbitals, which aren't counted, often outweigh it.", "The gradient at Au is less sure than the known error says. Those of linear gold(I) were 11 to 38% too small, and those of square-planar gold(III) up to 1.9 mm/s off, most of all where the measured one is near zero.", "At Nb, a coarser mesh of k-points may change the gradient by up to a quarter, or by 0.04 × 10²¹ V/m² where it is small.", "The remaining notes are on the crystal's structure and ground state.", "Another structure of this formula, one from Alexandria in space group Cmme, lies 8 meV per atom below the crystal."]}, "run_times": {"this_property": ["r²SCAN single point with electric field gradients (2 atoms, 27,702 k-points): 57 s on 4 vCPUs (Intel Xeon).", "r²SCAN single point with electric field gradients on a coarser k-mesh as a check (2 atoms, 10,976 k-points): 20 s on 4 vCPUs (Intel Xeon).", "r²SCAN single point (2 atoms, 5,632 k-points): 15 s on 4 vCPUs (Intel Xeon).", "Together these used 6.1 vCPU-minutes."]}}